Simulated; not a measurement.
{"formula": "Y3TaO7", "space_group": "C222_1", "property": "dielectric response", "method": {"name": "r²SCAN perturbation theory, at 0 K", "program": "dft", "known_error": "In our tests against measurements, in r²SCAN, electronic permittivities under 5, in transition metals' compounds, were typically 10% off (4 crystals), and static ones from 20 to 40 were 16% off (20, mostly measured at room temperature)."}, "notes": ["The indices and the reflectance, at normal incidence, hold well below the gap and above the vibrations, and the polarisability is by Clausius and Mossotti's relation. A single permittivity is a mean over directions, and the single index and the reflectance follow from the mean electronic permittivity. The principal indices are listed lowest first, and the birefringence is their spread.", "Tensors have x along a and y in the plane of a and b, and a Born tensor is that of the atom at its site's listed position, with a row for each direction of the field. An element's sites are numbered in the structure's order.", "The listed frequencies are harmonic, at Γ and transverse, with each degenerate set given once. Stability away from Γ wasn't calculated.", "The static permittivity is for a cell that keeps its shape, so it leaves out any part from a piezoelectric strain.", "The values leave out spin–orbit coupling.", "The remaining notes are on the crystal's structure and ground state.", "In a wide-gap oxide of Ti, V, Nb, Ta, Mo or W, the gap in r²SCAN is typically 0 to 15% below the measured edge of absorption, by our tests."], "values": {"static_permittivity": 22.7, "electronic_permittivity": 4.19, "ionic_permittivity": 18.5, "refractive_index": 2.05, "principal_refractive_indices": [2.023, 2.059, 2.059], "birefringence": 0.036, "reflectance_below_the_gap": 0.118, "electronic_polarisability_Å3_per_formula_unit": 18.0, "static_permittivity_tensor": [[23.8, 0, 0], [0, 21.8, 0], [0, 0, 22.6]], "electronic_permittivity_tensor": [[4.24, 0, 0], [0, 4.24, 0], [0, 0, 4.09]], "born_charges_e": [{"site": "Y1", "mean": 3.78, "tensor": [[3.74, 0, 0], [0, 3.5, 0.04], [0, 0, 4.08]]}, {"site": "Y2", "mean": 3.95, "tensor": [[3.83, -0.08, -0.21], [0.15, 4.28, 0.01], [-0.08, -0.06, 3.74]]}, {"site": "Ta", "mean": 6.67, "tensor": [[6.93, 0, 0], [0, 6.55, -0.43], [0, -1.11, 6.53]]}, {"site": "O1", "mean": -2.6, "tensor": [[-2.82, 0, -0.19], [0, -2.72, 0], [-0.15, 0, -2.26]]}, {"site": "O2", "mean": -2.76, "tensor": [[-1.6, 0, -0.02], [0, -2.05, 0], [-0.03, 0, -4.62]]}, {"site": "O3", "mean": -2.57, "tensor": [[-2.81, 0, -0.14], [0, -2.43, 0], [-0.17, 0, -2.47]]}, {"site": "O4", "mean": -2.59, "tensor": [[-2.63, 1.33, -0.26], [1.26, -2.94, 0.27], [-0.33, 0.37, -2.2]]}, {"site": "O5", "mean": -2.62, "tensor": [[-2.93, 0.85, 0.09], [0.82, -2.77, -0.13], [0.27, -0.31, -2.17]]}], "infrared_active_frequencies_cm-1": [86, 98, 99, 107, 131, 135, 141, 146, 152, 166, 182, 188, 196, 213, 223, 224, 233, 234, 254, 259, 274, 283, 289, 303, 304, 307, 319, 340, 357, 359, 380, 385, 393, 400, 412, 440, 468, 471, 482, 483, 508, 513, 577, 612, 658, 671, 682, 710, 893], "permittivity_that_each_adds": [0.02, 0.56, 0.05, 0.02, 0.14, 0.88, 0.37, 2.03, 0.23, 0.0, 0.09, 1.79, 1.06, 0.35, 0.01, 0.0, 0.32, 0.27, 2.44, 0.01, 0.07, 1.55, 0.01, 0.01, 2.37, 0.05, 0.53, 1.64, 0.11, 0.03, 0.0, 0.42, 0.04, 0.0, 0.07, 0.08, 0.08, 0.03, 0.02, 0.13, 0.05, 0.15, 0.1, 0.07, 0.1, 0.12, 0.03, 0.0, 0.0], "other_optical_frequencies_cm-1": [102, 111, 161, 175, 233, 278, 305, 317, 333, 416, 450, 533, 557, 791], "highest_polar_longitudinal_frequency_cm-1": 894}, "structure": {"cell": {"a": 7.506, "b": 10.491, "c": 7.431}, "sites": [["Y", "4a", -0.0327, 0, 0], ["Y", "8c", 0.2328, 0.2675, 0.2579], ["Ta", "4a", 0.4982, 0, 0], ["O", "4b", 0, 0.1396, 0.25], ["O", "4b", 0, 0.4331, 0.25], ["O", "4b", 0, 0.8711, 0.25], ["O", "8c", 0.1803, 0.3717, 0.5423], ["O", "8c", 0.2046, 0.3772, 0.9755]], "relaxed_in": "r²SCAN", "starting_structure": "a measured one from the Crystallography Open Database"}, "ground_state": {"method": "r²SCAN", "program": "dft", "energy_above_hull_meV_per_atom": 0, "magnetic_order": "none"}, "notes_on_the_results": {"notes": ["Of the 18.5 that the ions add to the mean permittivity, 2.44 comes from the vibration at 254 cm⁻¹ (kinetic energy 80% O and 18% Y), 2.37 from that at 304 cm⁻¹ (64% O and 34% Y) and 2.03 from that at 146 cm⁻¹ (73% Y and 17% O). The lowest vibration that adds 0.1 or more is at 98 cm⁻¹ (51% Ta, 26% Y and 23% O), and adds 0.56. The polar vibrations' mean frequency, weighted by what each adds and taken over inverse squares, is 201 cm⁻¹.", "The lowest optical vibration's kinetic energy is 57% Y, 31% O and 12% Ta, and the highest one's 99% O."]}, "run_times": {"this_property": ["r²SCAN DFPT Γ-point phonons, permittivity and Born charges with their ground state (22 atoms, 36 k-points, 144-point k-mesh for the field's response in a reduced basis): 5.0 min on 16 vCPUs (AMD EPYC)."]}}